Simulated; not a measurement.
{"formula": "ScZr4Ti", "space_group": "P-1", "property": "orbital make-up of the electronic states", "method": {"name": "r²SCAN, with Löwdin's projections of the states", "program": "our DFT code", "known_error": "In our tests on 61 crystals, our DFT code and VASP agreed within 0.05 eV on a centre and 1 point on a share nine times in ten, but another choice of orbitals often changes a share by 10 to 60% of itself, and typically moves a centre by 0.1 eV, or by 0.3 for an early metal's d and 0.7 for a metal's p."}, "notes": ["Our DFT code projects the states on free atoms' orbitals, made orthogonal by Löwdin's method, and our own script averages over energy, so counts and shares are approximate.", "A shell's centre is the mean energy of the middle 80% of its filled states, over all its element's atoms, and its marks are the means around their 10% and 90% points. Its count includes its share of the bonds, so a formally empty shell has one too.", "Energies are from the Fermi level, and states are counted down to −17 eV. A shell may have gaps between its marks, so its centre is a mean and needn't be a level. Weight in a distant band can pull a mark far out, and the centre too.", "Densities of states are of both spins, and are converged to about 5%, except beside narrow peaks and in dips. Those at the Fermi level are averaged over about 0.1 eV, so beside a steep edge they take in its tail.", "The rest of the states lies in shells that aren't named, such as most elements' outer s, or in no orbital, as between the atoms. Most metals' empty p shells aren't projected on, so their neighbours' counts and shares take in part of that weight.", "The d shell of Sc is wide enough to take in part of the neighbours' states, so its weight in the filled states and at the Fermi level can be too high."], "structure": {"cell": {"a": 5.395, "b": 5.996, "c": 8.768, "alpha": 106.75, "beta": 91.58, "gamma": 90.14}, "sites": [["Sc", "2i", 0.2296, 0.0679, 0.4215], ["Zr", "2i", 0.1546, 0.3623, 0.7749], ["Zr", "2i", 0.29, 0.8556, 0.754], ["Zr", "2i", 0.3223, 0.5508, 0.3857], ["Zr", "2i", 0.3329, 0.726, 0.0743], ["Ti", "2i", 0.1758, 0.2085, 0.0764]], "relaxed_in": "r²SCAN", "starting_structure": "a calculated one from the Alexandria database"}, "values": {"filled_shells": {"Sc 3d": {"electrons_per_atom": 1.8, "centre_eV": -1.07, "lower_mark_eV": -2.3, "upper_mark_eV": -0.2}, "Zr 4d": {"electrons_per_atom": 3.2, "centre_eV": -1.34, "lower_mark_eV": -2.6, "upper_mark_eV": -0.3}, "Ti 3d": {"electrons_per_atom": 2.8, "centre_eV": -1.16, "lower_mark_eV": -2.3, "upper_mark_eV": -0.3}}, "states_at_the_fermi_level_per_eV_per_atom": 0.8, "mean_states_per_eV_per_atom_in_ranges_from_the_fermi_level": {"−1.5 to 0 eV": 1.27, "−0.3 to 0 eV": 1.07, "0 to 0.3 eV": 0.86, "0 to 1.5 eV": 1.43}, "shares_at_the_fermi_level_percent": {"Zr 4d": 55, "Ti 3d": 17, "Sc 3d": 13, "the rest": 14}, "states_at_the_fermi_level_per_eV_per_atom_of_its_element": {"Sc 3d": 0.64, "Zr 4d": 0.66, "Ti 3d": 0.82}}, "ground_state": {"method": "r²SCAN", "program": "our DFT code", "energy_above_hull_meV_per_atom": 82, "magnetic_order": "none"}, "notes_on_the_results": {"notes": ["Within 1.5 eV of the Fermi level the density of states, per eV and atom and averaged over about 0.1 eV, is highest (1.80) at +0.70 eV. Within 1.5 eV of the Fermi level it is lowest (0.77) at +0.05 eV."]}, "run_times": {"this_property": ["Our DFT code, r²SCAN single point with density of states (12 atoms, 210 k-points, 1,152-point k-mesh for the density of states): 2.0 min on 16 vCPUs (Intel Xeon)."]}}